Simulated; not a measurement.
{"molecule": "InCl3(AsH3)", "what": "The cross section and rate for the ionisation of (arsine)trichloroindium by electrons, with its polarisability, in the gas", "formula": "H3AsCl3In", "ligands": {"AsH3": "arsine"}, "about": "Each species is calculated as one molecule in vacuum, in its lowest form found. Molecules are chosen to fill series, and some have never been made.", "series": ["The ions of MCl3(AsH3), in the gas", "The ions of In(AsH3)X3, in the gas", "The ions of InCl3L (L neutral), in the gas", "The ions of InClₙ(AsH3), in the gas"], "method": {"structure": "The lowest form found of the neutral, a singlet, from starts that the learned potential OrbMol-v2 proposed. It was relaxed in ωB97X-D3(BJ), in PySCF.", "cross_section": "The binary-encounter-Bethe (BEB) model of Kim and Rudd (Phys. Rev. A 50, 3954), a formula with no fitted constant, on the binding and kinetic energies of Hartree–Fock orbitals from PySCF 2.15.1. Those are in def2-TZVP. The level with the largest share (94%) of the orbital that ωB97X-D3(BJ)'s ion lacks is moved to ωB97M-V's vertical ionisation energy, as is any that lies above that, and the others keep Hartree–Fock's energies, which are often too deep. The rates depend strongly on those levels, so they're rougher than the peak. It's the total over all the ions that a collision gives, but leaves out excitation followed by autoionisation. Orbitals of like energies are listed together. Atoms beyond Ne have that basis uncontracted, and SBKJC core potentials, after Huo and Kim (Chem. Phys. Lett. 319, 576). Ionisation from those cores is left out.", "on_G₀W₀'s_levels": "The same sum, on ωB97X-D3(BJ)'s orbitals in that basis, with their binding energies from PySCF's G₀W₀ (density-fitted, by analytic continuation), and with no level moved. Each estimates a band of the photoelectron spectrum, without spin–orbit coupling, though beyond about 20 eV a real band often breaks up into satellites. Levels that DFT puts deeper than 40 eV only keep DFT's energies, and are marked so. A level's make-up is Löwdin's, in the free atoms' orbitals.", "dipole_and_polarisability": "ωB97M-V without its VV10 term, in PySCF, with all electrons in x2c-TZVPPall and diffuse functions. The polarisability is the electronic part alone, from the dipole in small static fields."}, "checks_against_measurements": ["On 13 measured peak cross sections of main-group molecules (etchants, CO2 and halides of Si, Ga, Ge and Sn), BEB on Hartree–Fock's levels is off by a mean of 1.54 Å² (20.6%), and it misses the limits that were set beforehand (20% in values, 50% in their differences, and 85% of those with the right sign). Its mean signed error is -9.8%, and its largest is 3.71 Å². Its differences between related molecules are 38% off, and 10 of the 11 that are clearly not zero have the right sign. On those 13, BEB on G₀W₀'s levels is off by 22.7%, and misses the limits too. On 7 more (alcohols, oxides of nitrogen and C2H2), which are too few to judge, the two are off by 12.5% and 20.6%, or 16.1% and 19.5% with a rough value for SiMe4.", "The rates, and the cross sections away from the peak, aren't checked.", "On 240 measured photoelectron bands up to 20 eV, of 50 small closed-shell molecules with no metal (matched in order), G₀W₀ is off by a mean of 0.24 eV (1.6%) and at most 1.0 eV, which passes the limit of 3% that was set beforehand. On 58 measured first bands of closed shells, many with heavy atoms, G₀W₀ is off by a mean of 0.15 eV (1.3%) and at most 0.5 eV, which passes the limit of 3% that was set beforehand. Radicals' aren't checked.", "On 16 measured polarisabilities (of hydrides, halides, three metallocenes and OsO4), ωB97M-V is off by a mean of 0.31 Å³ (3.6%), which passes the limit of 6% that was set beforehand, as do its trends. It had no case like this one, so this counts as unchecked."], "vertical_ionisation_energy_eV": {"ωB97M-V": 10.93, "PBE0-D3(BJ)": 10.43, "r²SCAN-D4": 10.14, "B2GP-PLYP-D3(BJ)": 10.74, "CCSD(T)": 10.99}, "Hartree–Fock_orbitals_[binding_eV,kinetic_eV,electrons]": [[11.7, 22.8, 2, "moved to the ionisation energy"], [12.1, 25.8, 4], [12.2, 23.6, 6], [13.4, 19.2, 2], [13.4, 23.1, 4], [15.8, 15.1, 4], [16.0, 19.0, 2], [25.1, 11.8, 2], [27.9, 53.0, 4], [28.5, 48.9, 2], [29.5, 122.5, 4], [30.3, 84.0, 6], [98.9, 89.6, 6], [146.1, 59.6, 2]], "BEB_cross_section_Å²": {"12 eV": 0.137, "15 eV": 2.26, "20 eV": 6.58, "30 eV": 12.1, "50 eV": 16.5, "70 eV": 17.2, "100 eV": 16.6, "200 eV": 13.0, "500 eV": 7.62, "1000 eV": 4.63}, "its_peak": {"eV": 70, "Å²": 17.2}, "BEB_rate_coefficient_for_Maxwellian_electrons_m³_per_s": {"kT = 2 eV": {"value": 2.9e-16, "with_the_methods'_highest_and_lowest_ionisation_energies": [2.9e-16, 3.4e-16]}, "kT = 3 eV": {"value": 3e-15, "with_the_methods'_highest_and_lowest_ionisation_energies": [2.9e-15, 3.3e-15]}, "kT = 5 eV": {"value": 2.2e-14, "with_the_methods'_highest_and_lowest_ionisation_energies": [2.2e-14, 2.3e-14]}, "kT = 10 eV": {"value": 1.2e-13, "with_the_methods'_highest_and_lowest_ionisation_energies": [1.2e-13, 1.2e-13]}}, "on_G₀W₀'s_levels": {"G₀W₀_levels_[binding_eV,kinetic_eV,electrons,make-up]": [[11.2, 23.6, 4, "83% Cl 3p"], [11.4, 25.2, 8, "99% Cl 3p"], [12.5, 23.6, 4, "88% Cl 3p"], [12.7, 19.2, 2, "48% Cl 3p, 28% As 4p"], [15.2, 15.3, 4, "50% H 1s, 46% As 4p"], [15.2, 19.3, 2, "45% Cl 3p, 26% In 5s"], [22.7, 15.9, 2, "56% As 4s, 30% H 1s"], [23.7, 65.8, 4, "49% Cl 3s, 43% In 4d"], [24.4, 64.3, 2, "45% In 4d, 41% Cl 3s"], [25.6, 120.8, 4, "99% In 4d"], [25.9, 67.2, 6, "53% In 4d, 40% Cl 3s"], [86.5, 89.8, 6, "100% In 4p", "DFT's"], [129.6, 60.4, 2, "99% In 4s", "DFT's"]], "BEB_cross_section_Å²": {"12 eV": 0.443, "15 eV": 3.15, "20 eV": 7.96, "30 eV": 14.0, "50 eV": 18.6, "70 eV": 19.3, "100 eV": 18.4, "200 eV": 14.4, "500 eV": 8.38, "1000 eV": 5.07}, "its_peak": {"eV": 68, "Å²": 19.3}, "BEB_rate_coefficient_for_Maxwellian_electrons_m³_per_s": {"kT = 2 eV": 4.2e-16, "kT = 3 eV": 3.9e-15, "kT = 5 eV": 2.7e-14, "kT = 10 eV": 1.4e-13}, "agreement": "Its first level, at 11.11 eV, is 1% above ωB97M-V's vertical ionisation energy without its spin–orbit shift. Its peak is 12% above that on Hartree–Fock's levels, and its rate at kT = 3 eV is 33% above theirs."}, "in_ωB97M-V": {"dipole_moment_D": 5.7, "mean_polarisability_Å³": 16.6}, "atoms_in_ωB97X-D3(BJ)_Å": "In 0.000 0.000 0.000; Cl 1.610 -1.065 -1.282; Cl -1.722 1.083 -1.111; Cl -0.446 -0.865 2.103; As 1.414 2.190 0.725; H 1.897 3.094 -0.368; H 2.691 1.997 1.483; H 0.739 3.194 1.609", "run_times": ["ωB97X-D3(BJ) relaxations of a neutral species, with its vibrations, and its single points in four functionals and with spin–orbit coupling, and its ions at that structure, its Hartree–Fock orbitals and its dipole in small fields, in PySCF (8 atoms): 867 s on 8 vCPUs (AMD EPYC).", "ωB97X-D3(BJ) single points of a neutral and its cation, with the neutral's Hartree–Fock orbitals and G0W0 levels, in PySCF (8 atoms): 89 s on 4 vCPUs (AMD EPYC)."]}